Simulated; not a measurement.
{"formula": "V6CrPt", "space_group": "Amm2", "property": "relaxed structure and formation energy", "method": {"name": "r²SCAN", "program": "dft", "known_error": "On magnetic metals in our tests, it missed measured formation enthalpies by 0.08 eV per atom and volumes by 2% on average. Its competing phases and elements may have used any of our builds. Put on one zero, their energies agreed within 0.13 meV per atom in nine of ten, but about one magnetic run in fifty ended in another state."}, "notes": ["A learned potential took the relaxation's first steps, and DFT finished it. No distortion of lower symmetry was looked for, except any that an order of spins or orbitals brings, so the crystal may be unstable against one.", "The values with spin–orbit coupling rest on a further run, with no atom moved and the spins started along c. All the others leave it out.", "The hull is built from a list of measured and predicted phases of these elements, in the same method. Most of those were relaxed by a learned potential and then loosely by DFT, which in a few left the potential's cell as it was.", "In our tests the cohesive energies of 22 transition metals missed by 0.4 eV per atom on average, and a compound carries its elements' errors in proportion.", "The states at the Fermi level are averaged over about 0.1 eV.", "A label such as V1 counts that element's sites, in the structure's order.", "The formation energy is relative to bcc V, antiferromagnetic bcc Cr and fcc Pt.", "Our list of phases has no other structure of this formula, so none was compared.", "r²SCAN puts the magnetic metals Cr, Fe and Co too low in energy beside many of their compounds, so one that has been made can seem unstable, most of all where that element is among its competing phases. In our tests, the formation energies of CoSb, Co₂P, Zr₂Co, HfCo₂, FeGe, FeSi and Cr₃Si lay about 0.1 to 0.2 eV per atom above measured ones, but those of Pt's alloys with Cr or Fe (CrPt₃, FePt, FePt₃ and Fe₃Pt) lay about as far below.", "r²SCAN can give a metal moments that are too large, or that the real one lacks, and can choose the wrong order."], "caution": "Some of these results are doubtful; see the notes after them.", "structure": {"cell": {"a": 3.001, "b": 8.426, "c": 8.381}, "sites": [["V", "2a", 0, 0, 0], ["V", "2b", 0.5, 0, 0.2435], ["V", "4d", 0, 0.2436, 0.2425], ["V", "4e", 0.5, 0.2471, 0.4926], ["Cr", "2a", 0, 0, 0.4825], ["Pt", "2b", 0.5, 0, 0.7444]], "relaxed_in": "r²SCAN", "before_relaxation": {"source": "a calculated one from the Alexandria database", "space_group": "Amm2", "cell": {"a": 3.017, "b": 8.437, "c": 8.409}, "sites": [["V", "2a", 0, 0, 0], ["V", "2b", 0.5, 0, 0.2439], ["V", "4d", 0, 0.2428, 0.2427], ["V", "4e", 0.5, 0.2454, 0.4919], ["Cr", "2a", 0, 0, 0.4802], ["Pt", "2b", 0.5, 0, 0.7415]]}}, "values": {"formation_energy_eV_per_atom": -0.201, "energy_above_hull_meV_per_atom": 82, "cohesive_energy_eV_per_atom": 4.85, "band_gap_eV": 0.0, "states_at_fermi_level_per_eV_per_atom": 0.7, "unenhanced_sommerfeld_coefficient_mJ_per_K2_per_mol_of_atoms": 1.65, "density_g_per_cm3": 8.66, "volume_Å3_per_atom": 13.25, "magnetic_order": "ferrimagnetic", "kind_of_order_is_decided_in_this_method": false, "net_moment_μB_per_formula_unit": 0.24, "formation_energy_with_spin_orbit_eV_per_atom": -0.203, "band_gap_with_spin_orbit_eV": 0.0, "states_at_fermi_level_with_spin_orbit_per_eV_per_atom": 0.71, "dimensions_of_bonding": 3, "is_polar": true, "nearest_neighbours_Å": {"V–Cr": 2.5, "V–V": 2.53, "V–Pt": 2.62}, "neighbours": {"V1": "12 V at 2.53 to 3.05 Å and 2 Pt at 2.62 Å", "V2": "2 Cr at 2.50 Å and 12 V (6 at 2.53 to 2.54 and 6 at 2.95 to 3.00 Å)", "V3": "10 V (6 at 2.54 to 2.58 and 4 at 2.89 to 3.05 Å), 2 Pt at 2.63 Å and 2 Cr at 2.87 and 3.07 Å", "V4": "2 Cr at 2.57 Å, 10 V (6 at 2.58 to 2.61 and 4 at 2.95 to 3.00 Å) and 2 Pt at 2.96 and 2.98 Å", "Cr": "10 V at 2.50 to 3.07 Å, 2 Pt at 2.66 Å and 2 Cr at 3.00 Å", "Pt": "10 V (6 at 2.62 to 2.63 and 4 at 2.96 to 2.98 Å), 2 Cr at 2.66 Å and 2 Pt at 3.00 Å"}, "lowest_mixture_of_other_formulas": [{"formula": "V13Pt3", "space_group": "Fm-3", "share_of_atoms": 0.5, "formation_energy_eV_per_atom": -0.419, "structure_is_from": "our own calculations"}, {"formula": "V11Pt", "space_group": "Immm", "share_of_atoms": 0.375, "formation_energy_eV_per_atom": -0.194, "structure_is_by_analogy": true}, {"formula": "Cr", "share_of_atoms": 0.125}], "energy_above_that_mixture_meV_per_atom": 82}, "notes_on_the_results": {"notes": ["Another order lies about as low in the rougher runs, and the net moment is small, so the kind of order isn't decided."]}, "run_times": {"relaxation_and_ground_state": ["The learned potential PET-OMat, first guess at the structure, which DFT may not use (8 atoms): 7 s on 4 vCPUs (AMD EPYC).", "r²SCAN single point, 3 runs (8 atoms, spin-polarised): from 48 s (80 k-points) to 5.0 min (512 k-points, light settings) on 4 vCPUs (AMD EPYC), summing to 9.1 min.", "r²SCAN relaxation, 6 runs: from 14 s (8 atoms, 350 k-points, 6 steps) to 44 s (16 atoms, 400 k-points, spin-polarised, 4 steps) on 16 vCPUs (AMD EPYC), summing to 2.9 min.", "r²SCAN single point, 23 runs (8 atoms): from 16 s (400 k-points, light settings) to 58 s (350 k-points, spin-polarised, light settings) on 4 vCPUs (AMD EPYC), summing to 13 min.", "r²SCAN single point, 47 runs (spin-polarised): from 11 s (8 atoms, 400 k-points, light settings) to 59 s (16 atoms, 256 k-points, light settings) on 16 vCPUs (AMD EPYC), summing to 17 min.", "r²SCAN single point with band energies (8 atoms, 800 k-points, bands at 347 k-points, spin-polarised): 39 s on 16 vCPUs (AMD EPYC).", "r²SCAN single point with density of states (8 atoms, 216 k-points, 1,728-point k-mesh for the density of states, spin-polarised): 20 s on 16 vCPUs (AMD EPYC).", "r²SCAN+SOC single point with density of states (8 atoms, 216 k-points, 1,728-point k-mesh for the density of states): 57 s on 16 vCPUs (AMD EPYC).", "Together these used 7.3 vCPU-hours."]}}